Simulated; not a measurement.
{"conductor": "Pd2Al3 (D513)", "space_group": "P-3m1 (164)", "shape": "a free-standing wire along [10-10]", "atoms_in_the_bare_cut's_repeat": "Al4Pd3", "nominal_diameter_nm_at_r²SCAN's_lattice": 0.44, "series": ["The wires of Pd2Al3 (D513) along [10-10]"], "about": "The ballistic conductance counts the channels that are open along the current, with the atoms at rest. It's the most that this perfect periodic structure could pass, with ideal contacts, and isn't a resistivity: a real line conducts far less once it's longer than a mean free path, and roughness can scatter its surface's states most.", "method": "Plane-wave PAW DFT in VASP, in r²SCAN, PBEsol, RPBE and PBEsol+SOC, at 450 eV, with the datasets Al and Pd, about 11 Å of vacuum and no dipole correction. The structure is r²SCAN's, and in PBEsol and RPBE it's scaled evenly to that method's own bulk volume, without being relaxed again. PBEsol+SOC adds spin–orbit coupling to PBEsol's converged potential, without further self-consistency. The self-consistent run, which gives the work function, has a Gaussian smearing of 0.06 eV, and k-points that span 150 Å or more. In its fixed potential we took the bands and their slopes at 36 k-points in r²SCAN, on a mesh that is 10 times as fine near the Fermi level. Our own script then continued each level linearly across its cell of that mesh, found the chemical potential at 300 K, and averaged the number of open channels over the electrons' energies. The bulk's values are calculated likewise, along the same direction. The nominal diameter and cross-section are those of a cylinder that holds the conductor's atoms at the bulk's mean volume for an atom. The excess energy is at 0 K, over as much of the bulk crystal as its atoms make, with the rest as Pd metal. That is a lower bound, as the conductor may form a richer compound before it can stand beside that element. 1 fΩ m² is 10⁻¹⁵ Ω m², and one quantum is 77.5 µS.", "structure_found_by": "Of the round cuts of about this diameter through the crystal, we took the one that breaks the fewest bonds for its girth and keeps near the formula, by a count of bonds and not by DFT. It keeps r²SCAN's bulk lattice along its axis, in the shortest repeat. PBEsol relaxed all its atoms, both as cut and from a shaken start with no symmetry. The shaken one ended no lower, to within 4 meV, so r²SCAN then relaxed the other. Longer repeats and other packings weren't searched, so it needn't be the lowest form, and a real wire might reconstruct or break up. r²SCAN's relaxation has 0.1 eV of smearing, and k-points that span 80 Å or more. With those it also tried a start with parallel moments and one with mixed signs. No moment of 0.1 μB stayed that lowers the cell by 3 meV, so the final runs start with no spin. r²SCAN was also searched again with its final run's settings, from parallel and mixed moments, and the lowest settled state is taken if it's over 3 meV lower, in that method alone and with no further relaxation.", "tests": "Our sums gave free electrons' exact conductance within 1% in one, two and three dimensions, but they can miscount at a node or a small gap, usually upwards, unless the mesh there is very fine. Several metals' bulk conductances are within about 1% of those that a second code, our DFT code, gave by another method, and CoSi's and CuAl2's within 3%. A finer mesh moved most tested bulks' by at most about 1%. In six wires, of Cu, Ru, Mo, NiAl, CoSi and NbAs, a cutoff of 600 eV, 5 Å more vacuum or denser k-points in the self-consistent run moved r²SCAN's conductance by at most 1.3%, its excess energy by 0.2% and its work function by 0.09 eV (2%). Two other settings matter more. ", "lab_check": "The conductance hasn't been checked against measurements. The work functions missed our check, on 24 clean faces of ten elements, in films of 1.5 nm or more, against Derry, Kern and Worth's recommended values (as arXiv:1902.07811 quotes them). On average r²SCAN's were 0.28 eV (5.9%) off, PBEsol's 0.20 eV (4.2%) and RPBE's 0.41 eV (8.7%), mostly too low, where our mark was 5%. Their changes between faces were 38 to 43% off, against a mark of 35%, though about 89% had the right sign.", "doubts": ["Some of these results are doubtful; see the notes after them."], "results": {"r²SCAN": {"ballistic_conductance_along": {"[10-10]": {"in_quanta_of_2e2_over_h": 1.69, "per_area_of_the_cross_section_per_fOhm_m2": 0.857, "the_bulk's_per_fOhm_m2": 0.548, "over_the_bulk's": 1.57, "quanta_with_the_chemical_potential_shifted_by_eV": {"-0.2": 1.0, "+0.1": 1.96, "+0.2": 1.4}, "conductivity_over_the_bulk's_if_all_states_had_one_lifetime": 1.34}}, "the_bulk's_density_of_states": 0.22, "work_function_eV": 3.79, "excess_energy_eV_per_atom": 1.415, "excess_energy_per_nominal_surface_J_m2": 1.57}, "PBEsol": {"lengths_scaled_by": 0.9976, "ballistic_conductance_along": {"[10-10]": {"in_quanta_of_2e2_over_h": 1.69, "per_area_of_the_cross_section_per_fOhm_m2": 0.863, "the_bulk's_per_fOhm_m2": 0.57, "over_the_bulk's": 1.51, "quanta_with_the_chemical_potential_shifted_by_eV": {"-0.2": 1.0, "+0.1": 1.96, "+0.2": 1.48}, "conductivity_over_the_bulk's_if_all_states_had_one_lifetime": 1.32}}, "density_of_states_at_the_chemical_potential_per_eV_and_atom_of_the_conductor": 0.627, "the_bulk's_density_of_states": 0.239, "work_function_eV": 3.83, "excess_energy_eV_per_atom": 1.468, "excess_energy_per_nominal_surface_J_m2": 1.64}, "RPBE": {"lengths_scaled_by": 1.014, "ballistic_conductance_along": {"[10-10]": {"in_quanta_of_2e2_over_h": 1.53, "per_area_of_the_cross_section_per_fOhm_m2": 0.758, "the_bulk's_per_fOhm_m2": 0.56, "over_the_bulk's": 1.35, "quanta_with_the_chemical_potential_shifted_by_eV": {"-0.2": 1.0, "-0.1": 1.02, "+0.1": 1.68, "+0.2": 1.08}, "conductivity_over_the_bulk's_if_all_states_had_one_lifetime": 1.15}}, "density_of_states_at_the_chemical_potential_per_eV_and_atom_of_the_conductor": 0.618, "the_bulk's_density_of_states": 0.251, "work_function_eV": 3.66, "excess_energy_eV_per_atom": 1.101, "excess_energy_per_nominal_surface_J_m2": 1.19}, "PBEsol+SOC": {"lengths_scaled_by": 0.9976, "ballistic_conductance_along": {"[10-10]": {"in_quanta_of_2e2_over_h": 1.09, "per_area_of_the_cross_section_per_fOhm_m2": 0.558, "the_bulk's_per_fOhm_m2": 0.567, "over_the_bulk's": 0.985, "quanta_with_the_chemical_potential_shifted_by_eV": {"-0.2": 0.999, "-0.1": 0.987, "+0.1": 1.92, "+0.2": 1.53}, "conductivity_over_the_bulk's_if_all_states_had_one_lifetime": 0.633}}, "density_of_states_at_the_chemical_potential_per_eV_and_atom_of_the_conductor": 0.55, "the_bulk's_density_of_states": 0.239}}, "agreement_on_the_conductance_per_area": {"[10-10]": {"range_across_methods_as_percent_of_their_mean": 40, "it_is": "within 3% of the bulk's in at least one method"}}, "inside_the_wire": {"about": "In r²SCAN. The shares of the conductance along [10-10] weigh each state by its projections on the atoms' spheres, which favour d orbitals.", "a_bond_joins_atoms_of_the_ideal_cut_within_A": 3.08, "percent_of_the_bulk's_bonds_lost": 57, "mean_change_in_a_bond's_length_percent": -2.2, "widest_distance_across_between_nuclei_A": 3.4, "percent_of_atoms_that_lost_a_bond": 100, "percent_of_the_conductance_on_those": 100}, "structure_in_r²SCAN": {"repeat_A": [[7.3066, 0.0, 0.0]], "currents'_directions": {"[10-10]": [1.0, 0.0, 0.0]}, "atoms_A": [["Pd", 4.951, 3.213, 5.907], ["Al", 0.245, 3.015, 5.74], ["Al", 2.869, 2.835, 7.256], ["Pd", 2.366, 2.147, 5.004], ["Pd", 1.288, 4.746, 7.204], ["Al", 2.867, 4.482, 5.309], ["Al", 6.115, 4.761, 7.227]]}, "notes_on_the_results": {"doubts": ["An atom moved by 0.9 Å from the ideal cut, so this has partly rebuilt itself, and may no longer have the named faces or the crystal's packing.", "In PBEsol+SOC the conductance changes by over half within 0.1 eV of the chemical potential, so a small error in the levels would move it much."]}, "run_times": ["r²SCAN relaxation of a bulk crystal, in VASP, 4 runs (1 to 5 atoms): 14 to 93 s each on 16 vCPUs (AMD EPYC, Intel Xeon).", "r²SCAN bands of a bulk crystal, in VASP (5 atoms): 320 s on 32 vCPUs (AMD EPYC).", "PBEsol relaxation of a bulk crystal, in VASP, 4 runs (1 to 5 atoms): 7 to 89 s each on 16 vCPUs (AMD EPYC, Intel Xeon).", "PBEsol bands of a bulk crystal, in VASP (5 atoms): 315 s on 32 vCPUs (Intel Xeon).", "RPBE relaxation of a bulk crystal, in VASP, 4 runs (1 to 5 atoms): 10 to 83 s each on 16 vCPUs (AMD EPYC, Intel Xeon).", "RPBE bands of a bulk crystal, in VASP (5 atoms): 164 s on 32 vCPUs (AMD EPYC).", "PBEsol bands with spin–orbit coupling of a bulk crystal, in VASP (5 atoms): 662 s on 32 vCPUs (AMD EPYC).", "PBEsol relaxation of a wire, in VASP, 2 runs (7 atoms): 22 to 235 s each on 16 vCPUs (AMD EPYC, Intel Xeon).", "PBEsol relaxation of a wire, in VASP, which ended unfinished (7 atoms): 268 s on 16 vCPUs (AMD EPYC).", "r²SCAN relaxation of a wire, in VASP (7 atoms): 209 s on 16 vCPUs (Intel Xeon).", "r²SCAN single point of a wire, in VASP, 4 runs (7 atoms): 131 to 844 s each on 16 vCPUs (AMD EPYC, Intel Xeon).", "r²SCAN bands of a wire, in VASP (7 atoms): 401 s on 16 vCPUs (AMD EPYC).", "r²SCAN single point of a bulk crystal, in VASP, 2 runs (1 to 5 atoms): 18 to 1,077 s each on 16 vCPUs (AMD EPYC, Intel Xeon).", "PBEsol bands of a wire, in VASP (7 atoms): 375 s on 16 vCPUs (AMD EPYC).", "PBEsol single point of a bulk crystal, in VASP, 2 runs (1 to 5 atoms): 14 to 436 s each on 16 vCPUs (AMD EPYC, Intel Xeon).", "RPBE bands of a wire, in VASP (7 atoms): 141 s on 16 vCPUs (Intel Xeon).", "RPBE single point of a bulk crystal, in VASP, 2 runs (1 to 5 atoms): 11 to 313 s each on 16 vCPUs (AMD EPYC, Intel Xeon).", "PBEsol bands with spin–orbit coupling of a wire, in VASP (7 atoms): 407 s on 16 vCPUs (Intel Xeon)."]}